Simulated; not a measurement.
{"formula": "CaZn2N2", "space_group": "P-3m1", "property": "relaxed structure and ground state", "method": {"name": "revPBE", "program": "dft", "in_general": "The crystal is relaxed with density functional theory in a plane-wave PAW code, using revPBE, a GGA functional, with spin. DFT starts from a learned potential's guess (PET-MAD or PET-OMat) where that lies near the starting structure, and from the starting structure too where the guess goes far. A few collinear magnetic orders are tried wherever a moment survives, and the relaxation keeps the starting symmetry unless such an order lowers it. All this is at 0 K, for perfectly ordered crystals, without zero-point energy, spin–orbit coupling, a Hubbard U or long-range dispersion forces."}, "values": {"volume_Å3_per_atom": 12.93, "density_g_per_cm3": 5.11, "formation_energy_eV_per_atom": -0.245, "band_gap_eV": 0.57, "least_direct_gap_eV": 0.57, "magnetic_order": "none"}, "structure": {"cell": {"a": 3.498, "c": 6.099}, "sites": [["Ca", "1a", 0, 0, 0], ["Zn", "2d", "1/3", "2/3", 0.361], ["N", "2d", "1/3", "2/3", 0.7406]], "relaxed_in": "revPBE", "starting_structure": "a calculated one from the Materials Project", "before_relaxation": {"space_group": "P-3m1", "cell": {"a": 3.446, "c": 5.99}, "sites": [["Ca", "1a", 0, 0, 0], ["Zn", "2d", "1/3", "2/3", 0.362], ["N", "2d", "1/3", "2/3", 0.7384]]}}, "notes_on_the_results": {"notes": ["Relaxed CaZn₂N₂: space group P-3m1, 5 atoms in the primitive cell, 12.93 Å³ per atom, 5.11 g/cm³", "Neighbours: Ca has 6 N at 2.57 Å and 6 Zn at 2.99 Å [CaN₆ octahedron, angles 86 to 94°]. Zn has 4 N (3 at 2.11 and 1 at 2.32 Å), 3 Zn at 2.64 Å and 3 Ca at 2.99 Å [ZnN₄ tetrahedron]. N has 4 Zn (3 at 2.11 and 1 at 2.32 Å) and 3 Ca at 2.57 Å. The shortest Ca–Ca distance is 3.50 Å.", "Formation energy: −0.245 eV per atom, from fcc Ca (space group Fm-3m), hcp Zn (space group P6_3/mmc) and N₂ molecules.", "Magnetism: no moments survive from a start with parallel spins.", "Band gap (revPBE): 0.57 eV, direct, at Γ."]}, "run_times": {"this_calculation": ["revPBE single point, 2 runs (5 atoms): 3 s (196 k-points, spin-polarised) and 3 s (648 k-points) on 4 vCPUs (AMD EPYC).", "revPBE relaxation (5 atoms, 375 k-points, 6 steps): 4 s on 4 vCPUs (AMD EPYC).", "revPBE single point with band energies, 2 runs (5 atoms, 375 k-points): 2 s (bands at 4 k-points) and 4 s (bands at 237 k-points) on 4 vCPUs (AMD EPYC).", "Together these used 64 vCPU-seconds."]}}